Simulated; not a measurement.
{"formula": "Sc3Se4", "space_group": "Cmmm", "property": "optical response and colour of a metal", "method": {"name": "r²SCAN", "program": "dft", "known_error": "In our tests on 21 metals, its reflectance near 633 nm missed the measured one by 4 percentage points in the median, but by 19 to 28 in copper, TiN and AuAl₂, and in an earlier test by 38 in VN."}, "notes": ["The spectrum is that of independent particles, without local fields or spin–orbit coupling. The free electrons' damping isn't calculated, but taken as 0.1 eV. The transitions between bands are smeared by 0.1 eV, and their lifetimes, which would smooth peaks and dips, are left out.", "A reflectance is a flat surface's at normal incidence, and the colour is that of its mirror reflection in daylight. They and ε are means over polarisations. The film is free-standing and has that mean ε, and the sunlight is AM1.5G. The sphere is far smaller than the wavelength, and a value for a range is a mean over photon energy.", "The lowest plasmon is taken as the first energy at which ε₁ rises through zero with an ε₂ under 2, or under 5 if that zero is sharp. The strongest peak of energy loss can lie far higher."], "values": {"unscreened_plasma_energy_of_free_electrons_eV": 3.4, "least_unscreened_plasma_energy_over_polarisations_eV": 3.12, "polarisation_of_plasmon_and_onset": "along c", "lowest_plasmon_eV": 1.19, "interband_onset_eV": null, "width_of_clear_window_above_plasmon_eV": 0.02, "reflectance_percent": {"450 nm": 32, "550 nm": 28, "633 nm": 21, "650 nm": 19}, "permittivity_at_633_nm": {"ε1": 7.2, "ε2": 0.57}, "interband_ε2": {"0.5 eV": 0.47, "0.75 eV": 0.21, "1 eV": 0.29, "1.25 eV": 1.0, "1.5 eV": 1.2, "2 eV": 0.52, "3 eV": 8.2, "5 eV": 8.2}, "colour_CIELAB": {"L*": 59, "a*": -5, "b*": -8, "C*": 9}, "sunlight_absorbed_by_an_opaque_piece_percent": 69, "daylight_through_a_10_nm_film_percent": 66, "width_of_hyperbolic_range_eV": 0.03, "absorption_of_a_small_sphere_in_water_um2_per_um3": {"400 to 700 nm": 6.4, "700 to 1350 nm": 13}, "mean_interband_ε2_from_800_to_2500_nm": 0.61}, "structure": {"cell": {"a": 7.744, "b": 10.703, "c": 3.845}, "sites": [["Sc", "2a", 0, 0, 0], ["Sc", "4f", 0.25, 0.25, 0.5], ["Se", "4h", 0.2457, 0, 0.5], ["Se", "4i", 0, 0.255, 0]], "relaxed_in": "r²SCAN", "starting_structure": "a calculated one, made by putting other elements into a structure from the Materials Project or the Crystallography Open Database and relaxing it with the learned potential PET-OMat"}, "ground_state": {"method": "r²SCAN", "program": "dft", "energy_above_hull_meV_per_atom": 0, "magnetic_order": "none"}, "notes_on_the_results": {"notes": ["The free electrons' plasma energy is 3.40 eV (3.5 along a, 3.1 along b and 3.6 along c). The plasmon is given for light polarised along c, where the crystal conducts best. With the transitions between bands, the lowest plasmon lies at 1.19 eV, where that polarisation's ε₁ rises through zero and ε₂, with the free electrons' part, is 1.7. By axis, the lowest plasmons are: 1.21 eV along a, 1.01 eV along b and 1.19 eV along c.", "Up to 8 eV, the mean ε₂ of the transitions between bands has local peaks of 1.3 at 1.4 eV, 8.4 at 3.0 eV and 8.9 at 5.2 eV. For light polarised along c, the ε₂ of the transitions between bands is already over 1 at 0.3 eV, the lowest energy that is looked at, so no onset is given. But it falls under 1 higher up. Counting only energies below 5 eV, it stays there longest from 0.31 eV, and that stretch ends at 1.21 eV. It stays under 1 from the plasmon up to 1.21 eV, which is a clear window of 0.02 eV, less than the transitions are smeared by.", "At 633 nm, depending on the polarisation, it reflects 17% along a, 26% along b and 19% along c, a contrast of 9 points.", "Between 0.5 and 5 eV, a small sphere of it in water absorbs with its most prominent peak at 1.02 eV, where its cross-section for each volume is 53 μm² per μm³ and ε is −3.7 + 1.4i for the polarisation that absorbs most. The sphere's plasmon needs ε₁ near −3.5 and a small ε₂.", "From 6.01 eV to 6.70 eV, ε₁ is negative for one polarisation and positive for another, and that is the widest of several such stretches. But to count as hyperbolic it has to be larger in size than ε₂ in both, and no such range is 0.05 eV wide. Within that stretch it comes nearest at 6.40 eV, where ε is 0.74 + 5.4i along a, −0.71 + 5.2i along b and 0.07 + 5.7i along c."]}, "run_times": {"this_property": ["r²SCAN single point with independent-particle optics (7 atoms, 384 k-points, 61 empty bands): 16 min on 4 vCPUs (AMD EPYC)."]}}